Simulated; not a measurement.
{"formula": "HfZr5", "space_group": "P6/mmm", "property": "electron–phonon coupling and superconductivity", "method": {"name": "Harmonic phonons and their coupling to the electrons by linear response in PBEsol, with spin–orbit coupling, and then the isotropic Eliashberg equations, with an assumed μ* of 0.13, the conventional value (arXiv:cond-mat/9604124), which we take at the phonons' root mean square energy", "program": "dft", "known_error": "In our tests on 11 heavy superconductors it gave 0.4 to 3.4 times the measured transition temperatures, and typically 0.8 times."}, "notes": ["The mesh of phonons stands for a supercell 12 Å wide. The electrons' smearing of 0.4 eV, with which the phonons were calculated, can hide a weak charge-density wave. For the sums over the Fermi surface, the phonons and their coupling were interpolated onto a much denser mesh.", "Our own script gets the gap at 0 K, which is Δ and not 2Δ, from the isotropic transition by Mitrović's fit, the coherence length from that gap, and the penetration depth from λ and the plasma energy, as means over directions for a crystal without defects.", "It's in PBEsol since we don't run r²SCAN's linear response with spin–orbit coupling."], "caution": "Some of these results are doubtful; see the notes after them.", "structure": {"cell": {"a": 5.026, "c": 6.282}, "sites": [["Hf", "1a", 0, 0, 0], ["Zr", "1b", 0, 0, 0.5], ["Zr", "4h", "1/3", "2/3", 0.2486]], "relaxed_in": "r²SCAN", "starting_structure": "a calculated one from the Alexandria database"}, "values": {"electron_phonon_coupling_lambda": 0.47, "lambda_by_the_element_that_moves": {"Hf": 0.08, "Zr": 0.39}, "three_lowest_branches_share_of_lambda_percent": 21, "most_strongly_coupled_share_of_the_zone_that_gives_half_of_lambda_percent": 41, "superconducting_temperature_K": 0.78, "superconducting_temperature_at_other_mu_star_K": {"0.10": 1.4, "0.16": 0.36}, "superconducting_temperature_anisotropic_K": 0.72, "superconducting_temperature_by_mcmillans_formula_K": 0.88, "superconducting_temperature_by_allen_and_dynes_formula_K": 0.89, "superconducting_gap_meV": 0.12, "london_penetration_depth_nm": 61, "coherence_length_nm": 500, "sommerfeld_coefficient_with_phonon_enhancement_mJ_per_K2_per_mol_of_formula_units": 15, "states_of_both_spins_at_fermi_level_per_eV_per_atom": 0.74, "plasma_energy_eV": 3.9, "root_mean_square_fermi_speed_1e6_m_per_s": 0.42, "coupling_weighted_logarithmic_mean_phonon_energy_meV": 14, "coupling_weighted_root_mean_square_phonon_energy_meV": 16, "lambda_times_mean_square_phonon_energy_meV2": 120, "phonon_energy_below_which_half_of_lambda_lies_meV": 14, "highest_phonon_energy_meV": 26}, "ground_state": {"method": "r²SCAN", "program": "dft", "energy_above_hull_meV_per_atom": 1, "magnetic_order": "none"}, "notes_on_the_results": {"notes": ["The values aren't for the structure given, but for the one to which it relaxes again in PBEsol without spin–orbit coupling, where its volume is 3.9% smaller.", "The anisotropic transition temperature is from equations that let the gap vary over the Fermi surface, and follow the density of states away from the Fermi level. At a quarter of that temperature, the middle 90% of the states at the Fermi level have gaps of 0.095 to 0.130 meV, a spread of 32% of their mean. With a transition under 1 K, that spread is unsure, and isn't among the values.", "With an eighth of the points on the mesh for the Fermi surface, λ comes out within 1%, and the transition within 0.1 K. The full mesh's density of states is within 3% of the converged one. The phonons' own mesh wasn't refined. At q = (0.5, 0, 0) and q = (0.5, 0, 0.5) in the reciprocal axes of the cell that is given, where a distortion would double the primitive cell, the phonons are merely interpolated, so an instability there could be missed."]}, "run_times": {"this_property": ["PBEsol single point, 2 runs (6 atoms): 5 s (100 k-points) and 13 s (800 k-points) on 4 vCPUs (Intel Xeon).", "PBEsol relaxation (6 atoms, 384 k-points, 6 steps): 16 s on 4 vCPUs (Intel Xeon).", "PBEsol+SOC DFPT electron–phonon coupling with its ground state, Boltzmann resistivity and Eliashberg equations (6 atoms, 486 k-points, 18-point q-mesh, 9,216-point fine k- and q-mesh): 15 min on 60 vCPUs (Intel Xeon).", "Together these used 15 vCPU-hours."]}}